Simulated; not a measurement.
{"material": "amorphous SiO₂/largely crystalline HfO₂ with an oxide layer of 50% Ca and 50% Po", "family": "dipole layers between amorphous silica and largely crystalline hafnia", "design": {"dopant": "Ca", "codopant": "Po", "share": 50}, "added_cations_1e14_per_cm2": {"Ca": 3.63, "Po": 3.63}, "method": "Learned potentials made this structure. NEP89 quenched the two films, and PET-MAD relaxed them, and then, with every mass set to 25 u, melted the middle of the stack at 5000 K, held it at 3200 K for 4.5 ps, cooled it to 1400 K in 9 ps and then to 100 K, and relaxed it. r²SCAN at 500 eV (PAW, Γ point, dipole correction) then relaxed it for up to 12 steps, towards 0.12 eV/Å. Atoms tagged 0 stayed where the potentials put them, and those tagged 2 moved as one body. The undoped stacks' and crystalline oxides' values were calculated beforehand in the DFT code, with the same PAW files. A threshold shift is the vacuum step of a blank, which is the same stack with a layer of HfO₂, less this stack's.", "check_against_measurements": "This method missed its check: for six elements, differences between mean shifts were 0.32 V off, where 0.25 was allowed and predicting no change gives 0.44. That supports a large change's direction, and not its size. The other quantities are unchecked. No measured shift was compared for Ca. No measured shift was compared for Po.", "limits": "There is no silicon channel, gate metal or fixed charge, and the layer was put at the interface by hand. The potentials have no explicit long-range electrostatics. PET-MAD's energies favour large dipoles more than r²SCAN's do, so it probably exaggerates differences between layers. The slab's free faces can set its gap. The melt's height is fixed by an assumed volume for each oxide, which the added thickness mostly repeats.", "note": "This is one small glass. Its step scatters from glass to glass by 0.6 to 1.2 V, depending on the layer, so only the mean of many is a prediction. A state's shares are as the DFT code divides it among the atoms, and another division would give other shares.", "zero_of_the_shifts": "The blank only adds HfO₂ to HfO₂, which should shift nothing, yet its vacuum step lies 0.26 ± 0.05 V from that of the stack with no layer, for an unknown cause. So the zero of these shifts is unsure by about that much, and those from the blank were mostly more negative than the measured ones.", "threshold_shift_of_all_cells_V": {"mean": -0.968, "standard_error": 0.074, "cells": 127, "mean_from_the_stack_with_no_layer": -0.707}, "r2SCAN": {"vacuum_step_hafnia_less_silica_eV": 0.576, "slab_gap_eV": 1.564, "highest_filled_state_shares": {"O": 0.94, "Si": 0.0, "Hf": 0.04, "Ca": 0.01, "Po": 0.0}, "lowest_empty_state_shares": {"O": 0.46, "Si": 0.03, "Hf": 0.0, "Ca": 0.0, "Po": 0.51}, "threshold_shift_V": -2.221, "largest_force_left_eV_per_angstrom": 0.264, "dopants": {"Ca": {"effective_coordination_number": 4.84, "oxygen_bond_angstrom": 2.351, "share_of_its_oxygens_on_Si": 0.62, "share_of_its_oxygens_on_Hf": 0.56}, "Po": {"effective_coordination_number": 3.29, "oxygen_bond_angstrom": 2.049, "share_of_its_oxygens_on_Si": 0.77, "share_of_its_oxygens_on_Hf": 0.15}}, "Si_O_Si_bridges": 38, "oxygens_on_one_Si": 20, "O_O_bonds": 0}, "structure_from_the_learned_potentials": {"cell_angstrom": [10.5, 10.5, 29.0], "elements": "O O O O O O Si Si Si O O O Si O Si Si Si Si O O O O O Si O O O Si O O Si O O O Si O O O Si O O Si O O O O O Si Si O Si O O O O O Si O O Si O Si O Si Si Si O O Si O O O O Hf Hf O Hf Hf O O Hf O O O Hf O O O O O O O Hf O Hf O O O O O Hf Hf O O O Hf Hf Hf O Hf O Hf O O O Hf O Hf O O O O O Hf O O O O O Hf O O Hf O Hf O O O Hf O O Hf Hf O O Ca Ca Po O O O O O O Po O O Po O Ca Po O O Ca", "tags": "11001100000011010001100001110101101101101100000100001011100001010101011112222112122221212122212121222122211211112112121221211112221211111111221211111111111111111111", "positions_angstrom": [[7.138, 3.909, 18.158], [3.101, 4.953, 10.422], [2.245, 6.961, 5.937], [9.739, 0.756, 5.151], [3.629, 0.456, 9.267], [5.76, 10.293, 10.631], [4.377, 3.445, 6.719], [8.325, 4.834, 6.499], [2.793, 5.748, 6.866], [3.972, 4.904, 6.086], [1.731, 2.239, 8.789], [9.006, 8.667, 5.478], [3.849, 1.115, 16.289], [5.158, 8.423, 12.46], [6.05, 4.673, 8.727], [5.986, 9.826, 12.193], [5.438, 9.182, 6.555], [8.047, 7.608, 6.276], [8.058, 1.578, 6.922], [3.606, 2.517, 10.858], [3.586, 7.368, 10.748], [2.16, 9.079, 7.688], [0.265, 2.458, 6.727], [9.608, 6.411, 8.51], [4.755, 3.789, 8.279], [7.039, 3.843, 9.693], [3.182, 7.057, 13.543], [1.244, 9.858, 11.337], [3.973, 8.956, 5.88], [3.864, 8.248, 15.788], [6.451, 1.424, 6.799], [7.626, 9.489, 12.274], [1.665, 3.754, 12.226], [10.213, 9.863, 7.358], [7.312, 5.276, 15.509], [2.501, 5.968, 15.997], [1.187, 9.284, 5.28], [5.475, 5.955, 9.522], [3.225, 3.876, 11.694], [9.506, 5.06, 7.612], [9.296, 6.151, 10.072], [2.575, 7.358, 15.126], [5.422, 9.258, 8.198], [1.712, 4.614, 7.338], [3.032, 2.526, 6.605], [6.487, 8.022, 6.149], [5.645, 2.652, 6.087], [3.867, 6.203, 9.695], [9.346, 2.083, 6.061], [3.34, 6.514, 8.178], [2.411, 8.58, 6.152], [6.914, 4.845, 7.346], [7.216, 2.268, 11.837], [8.411, 7.38, 7.884], [0.68, 9.304, 9.894], [5.608, 0.32, 13.34], [2.669, 1.55, 9.953], [0.404, 7.352, 8.281], [8.251, 6.157, 5.562], [1.647, 2.975, 7.36], [6.047, 0.08, 5.996], [3.595, 7.974, 12.262], [5.942, 1.275, 8.332], [7.737, 3.602, 11.118], [10.173, 9.781, 5.737], [5.202, 0.068, 9.15], [8.738, 3.546, 5.578], [2.536, 9.188, 12.044], [0.667, 8.96, 8.302], [10.116, 5.723, 12.648], [0.065, 9.832, 12.454], [3.96, 1.532, 17.932], [8.66, 5.127, 16.368], [2.087, 4.482, 22.317], [9.084, 4.476, 22.323], [0.336, 0.341, 22.025], [0.341, 7.066, 23.418], [7.347, 7.948, 19.73], [5.718, 9.464, 20.204], [7.339, 5.591, 22.038], [9.31, 0.264, 18.418], [7.339, 0.342, 22.032], [5.59, 5.922, 23.849], [0.32, 3.062, 21.834], [3.837, 1.813, 23.418], [0.332, 6.666, 18.076], [2.086, 0.673, 23.835], [2.095, 6.92, 19.839], [5.584, 3.11, 23.802], [2.036, 9.446, 20.224], [2.096, 8.366, 23.781], [3.855, 8.315, 21.83], [0.332, 1.814, 23.417], [7.368, 4.885, 12.058], [3.846, 7.068, 23.418], [7.403, 6.481, 18.337], [9.091, 8.363, 23.795], [9.153, 6.918, 19.963], [2.092, 5.926, 23.841], [2.079, 3.112, 23.784], [5.591, 9.727, 22.314], [0.354, 8.014, 19.671], [9.087, 0.668, 23.843], [3.84, 0.342, 22.023], [5.596, 8.364, 23.793], [7.343, 2.727, 19.713], [5.534, 0.19, 18.58], [5.59, 4.477, 22.326], [5.605, 6.902, 20.059], [3.844, 2.946, 19.647], [9.093, 4.227, 20.094], [5.629, 5.479, 18.518], [5.582, 0.667, 23.841], [7.634, 6.446, 14.32], [3.797, 9.519, 18.422], [7.335, 1.814, 23.425], [0.45, 4.181, 18.148], [9.086, 9.727, 22.316], [9.034, 1.174, 14.024], [9.094, 5.92, 23.847], [3.845, 3.063, 21.837], [2.204, 1.708, 19.878], [3.843, 5.59, 22.033], [2.074, 0.193, 18.497], [0.454, 9.425, 18.21], [5.523, 4.246, 20.183], [2.166, 4.264, 20.102], [9.078, 3.111, 23.801], [7.333, 3.06, 21.84], [2.089, 9.732, 22.31], [8.927, 9.432, 19.986], [0.337, 5.588, 22.032], [3.849, 8.02, 19.742], [7.329, 1.142, 18.231], [0.404, 2.877, 19.666], [9.148, 1.746, 19.894], [5.512, 1.709, 19.956], [0.425, 1.46, 18.154], [2.128, 5.572, 18.247], [6.487, 8.867, 17.846], [0.335, 8.313, 21.832], [7.343, 7.068, 23.424], [9.196, 5.436, 18.37], [7.345, 8.312, 21.835], [1.293, 8.248, 15.052], [0.364, 10.182, 15.249], [4.15, 4.552, 15.307], [0.37, 4.772, 10.982], [5.23, 0.112, 16.336], [4.116, 2.311, 15.29], [9.026, 0.144, 16.493], [2.4, 0.397, 16.335], [3.952, 6.681, 18.207], [1.615, 0.898, 10.992], [5.832, 8.535, 15.897], [6.75, 3.849, 14.972], [3.87, 4.208, 18.02], [8.896, 0.695, 12.145], [4.217, 4.162, 12.881], [5.586, 2.479, 13.452], [8.284, 6.644, 12.414], [5.956, 6.013, 16.208], [9.377, 3.36, 11.01], [7.901, 2.039, 16.038]]}, "structure_after_r2SCAN": {"cell_angstrom": [10.5, 10.5, 29.0], "elements": "O O O O O O Si Si Si O O O Si O Si Si Si Si O O O O O Si O O O Si O O Si O O O Si O O O Si O O Si O O O O O Si Si O Si O O O O O Si O O Si O Si O Si Si Si O O Si O O O O Hf Hf O Hf Hf O O Hf O O O Hf O O O O O O O Hf O Hf O O O O O Hf Hf O O O Hf Hf Hf O Hf O Hf O O O Hf O Hf O O O O O Hf O O O O O Hf O O Hf O Hf O O O Hf O O Hf Hf O O Ca Ca Po O O O O O O Po O O Po O Ca Po O O Ca", "tags": "11001100000011010001100001110101101101101100000100001011100001010101011112222112122221212122212121222122211211112112121221211112221211111111221211111111111111111111", "positions_angstrom": [[6.949, 4.42, 17.748], [3.052, 4.981, 10.334], [2.245, 6.961, 5.937], [9.739, 0.756, 5.151], [3.604, 0.463, 9.273], [5.768, 10.389, 10.604], [4.377, 3.445, 6.719], [8.325, 4.834, 6.499], [2.793, 5.748, 6.866], [3.972, 4.904, 6.086], [1.731, 2.239, 8.789], [9.006, 8.667, 5.478], [3.568, 1.632, 15.953], [5.166, 8.49, 12.347], [6.05, 4.673, 8.727], [5.981, 9.911, 12.154], [5.438, 9.182, 6.555], [8.047, 7.608, 6.276], [8.058, 1.578, 6.922], [3.577, 2.544, 10.85], [3.583, 7.434, 10.645], [2.16, 9.079, 7.688], [0.265, 2.458, 6.727], [9.608, 6.411, 8.51], [4.755, 3.789, 8.279], [7.067, 3.852, 9.664], [3.083, 7.177, 13.366], [1.206, 9.911, 11.302], [3.973, 8.956, 5.88], [3.719, 8.735, 15.364], [6.451, 1.424, 6.799], [7.607, 9.628, 12.261], [1.723, 3.845, 12.262], [10.213, 9.863, 7.358], [7.112, 5.669, 15.252], [2.319, 6.413, 15.764], [1.187, 9.284, 5.28], [5.481, 5.959, 9.512], [3.25, 3.951, 11.633], [9.506, 5.06, 7.612], [9.32, 6.174, 10.058], [2.437, 7.756, 14.865], [5.422, 9.258, 8.198], [1.712, 4.614, 7.338], [3.032, 2.526, 6.605], [6.487, 8.022, 6.149], [5.645, 2.652, 6.087], [3.875, 6.217, 9.672], [9.346, 2.083, 6.061], [3.34, 6.514, 8.178], [2.411, 8.58, 6.152], [6.914, 4.845, 7.346], [7.233, 2.382, 11.845], [8.411, 7.38, 7.884], [0.677, 9.337, 9.858], [5.528, 0.34, 13.348], [2.648, 1.569, 9.962], [0.404, 7.352, 8.281], [8.251, 6.157, 5.562], [1.647, 2.975, 7.36], [6.047, 0.08, 5.996], [3.596, 8.079, 12.132], [5.942, 1.275, 8.332], [7.745, 3.713, 11.121], [10.173, 9.781, 5.737], [5.175, 0.083, 9.133], [8.738, 3.546, 5.578], [2.58, 9.323, 11.899], [0.667, 8.96, 8.302], [10.06, 5.884, 12.697], [-0.046, 9.815, 12.295], [3.711, 2.09, 17.552], [8.524, 5.513, 16.023], [1.908, 5.088, 21.914], [8.905, 5.082, 21.92], [0.156, 0.946, 21.622], [0.162, 7.671, 23.015], [7.177, 8.524, 19.34], [5.54, 10.036, 19.797], [7.16, 6.197, 21.635], [9.105, 0.849, 18.067], [7.16, 0.948, 21.629], [5.411, 6.528, 23.446], [0.141, 3.668, 21.431], [3.658, 2.418, 23.015], [0.166, 7.265, 17.687], [1.906, 1.278, 23.432], [1.916, 7.522, 19.459], [5.405, 3.716, 23.4], [1.815, 10.043, 19.808], [1.917, 8.971, 23.378], [3.676, 8.92, 21.427], [0.153, 2.42, 23.014], [7.393, 5.081, 11.927], [3.666, 7.673, 23.014], [7.249, 7.067, 17.905], [8.912, 8.969, 23.392], [8.985, 7.504, 19.582], [1.912, 6.532, 23.438], [1.9, 3.718, 23.381], [5.412, 10.333, 21.91], [0.176, 8.616, 19.279], [8.908, 1.273, 23.44], [3.661, 0.948, 21.62], [5.416, 8.97, 23.39], [7.127, 3.303, 19.359], [5.346, 0.781, 18.226], [5.411, 5.082, 21.923], [5.454, 7.482, 19.645], [3.652, 3.536, 19.277], [8.9, 4.825, 19.693], [5.464, 6.056, 18.105], [5.403, 1.273, 23.438], [7.456, 6.854, 14.065], [3.615, 10.088, 18.032], [7.156, 2.419, 23.022], [0.261, 4.761, 17.766], [8.907, 10.332, 21.913], [9.296, 1.443, 13.665], [8.915, 6.526, 23.444], [3.666, 3.669, 21.434], [2.011, 2.3, 19.512], [3.664, 6.195, 21.63], [1.874, 0.775, 18.156], [0.253, 10.006, 17.753], [5.363, 4.817, 19.771], [1.992, 4.859, 19.697], [8.899, 3.716, 23.398], [7.154, 3.666, 21.437], [1.91, 10.337, 21.907], [8.762, 10.004, 19.595], [0.158, 6.194, 21.629], [3.69, 8.591, 19.355], [7.133, 1.722, 17.919], [0.219, 3.459, 19.291], [8.964, 2.347, 19.509], [5.286, 2.283, 19.587], [0.234, 2.051, 17.769], [1.954, 6.143, 17.906], [6.346, 9.494, 17.423], [0.156, 8.919, 21.429], [7.164, 7.673, 23.022], [9.05, 6.045, 18.031], [7.166, 8.918, 21.432], [1.161, 8.626, 14.661], [0.15, 10.507, 15.159], [3.979, 4.995, 15.067], [0.365, 4.883, 11.12], [4.991, 0.692, 15.969], [3.802, 2.771, 14.891], [8.784, 0.815, 16.154], [2.162, 0.868, 15.98], [3.786, 7.253, 17.833], [1.533, 0.968, 10.967], [5.631, 9.287, 15.505], [6.674, 4.202, 14.693], [3.712, 4.758, 17.617], [8.924, 0.796, 11.916], [4.352, 4.36, 12.66], [5.573, 2.604, 13.461], [8.267, 6.85, 12.27], [5.753, 6.336, 15.891], [9.396, 3.475, 11.015], [8.132, 3.038, 16.03]]}, "run_times": ["melt and quench of 2 cells with the learned potential PET-MAD, 64 runs (164 atoms): 1,978 to 8,835 s each on 4 vCPUs (AMD EPYC, Intel Xeon).", "r²SCAN relaxation, 127 runs (164 atoms): 495 to 2,556 s each on 16 vCPUs (AMD EPYC, Intel Xeon).", "HSE06 single point, 4 runs (164 atoms): 1,406 to 2,789 s each on 16 vCPUs (Intel Xeon)."]}